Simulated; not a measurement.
{"formula": "Mn2RhIr", "space_group": "I4/mmm", "property": "magnetic moments under pressure", "method": {"name": "r²SCAN, from cells of slightly less and more volume with the shape and atoms relaxed, at 0 K", "program": "dft", "known_error": "In our tests of r²SCAN on three strongly magnetic metals, the net moment's fall with pressure was within 12% of the measured one in two of them, but three times too small in YFe₂, and in 29 crystals whose d ln m/d ln V was 1 or more, another meta-GGA found no magnetic order in half, and typically differed by a factor of two in the rest."}, "notes": ["r²SCAN can give V, Cr or Mn moments that are too large, or that the real metal lacks, and may then make it far too soft. In one test, on ten metals in which a third or more of the atoms were of those elements and had at least 1 μB, three bulk moduli were 24 to 43% below the measured ones, and the rest within 18%.", "The values leave out spin–orbit coupling.", "The remaining notes are on the crystal's structure and ground state.", "r²SCAN can give a metal moments that are too large, or that the real one lacks, and can choose the wrong order.", "r²SCAN's large moments on Mn made several metals' volumes over 5% too large in our tests."], "caution": "The crystal's structure or ground state is in some doubt; see the notes after the results.", "structure": {"cell": {"a": 3.889, "c": 7.168}, "sites": [["Mn", "4d", 0, 0.5, 0.25], ["Rh", "2a", 0, 0, 0], ["Ir", "2b", 0, 0, 0.5]], "relaxed_in": "r²SCAN", "starting_structure": "a calculated one from the Materials Project"}, "values": {"log_moment_slope_with_log_volume": 0.89, "hydrostatic_bulk_modulus_GPa": 196}, "ground_state": {"method": "r²SCAN", "program": "dft", "energy_above_hull_meV_per_atom": 4, "magnetic_order": "antiferromagnetic"}, "notes_on_the_results": {"notes": ["With 2% less and more volume (steps of 0.02 in ln V), and the shape and atoms relaxed, in the same magnetic order, the pressure changes by +4.11 and −3.71 GPa, which is a bulk modulus of 196 GPa. Each 1% of volume changes a by 0.35% and c by 0.30%.", "The integral of the spin density's size, which is 1.98 μB per atom, changes by −1.81% when squeezed and by +1.75% when stretched, so d ln m/d ln V is 0.89.", "The remaining notes are on the crystal's structure and ground state.", "The crystal's relaxation began in space group Fm-3m with 4 atoms in the primitive cell, and didn't keep that symmetry.", "Against the structure on which the magnetic orders were first compared, the lowest one's relaxation strains the crystal by up to 17.0%."]}, "run_times": {"this_property": ["r²SCAN relaxation in a fixed cell, 5 runs (8 atoms, 810 k-points, spin-polarised, 1 step): 10 to 15 s each on 16 vCPUs, summing to 60 s."]}}